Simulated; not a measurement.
{"material": "amorphous SiO₂/largely crystalline HfO₂ with an oxide layer of 50% Ge and 50% Lu", "family": "dipole layers between amorphous silica and largely crystalline hafnia", "design": {"dopant": "Ge", "codopant": "Lu", "share": 50}, "added_cations_1e14_per_cm2": {"Ge": 3.63, "Lu": 3.63}, "method": "Learned potentials made this structure. NEP89 quenched the two films, and PET-MAD relaxed them, and then, with every mass set to 25 u, melted the middle of the stack at 5000 K, held it at 3200 K for 4.5 ps, cooled it to 1400 K in 9 ps and then to 100 K, and relaxed it. r²SCAN at 500 eV (PAW, Γ point, dipole correction) then relaxed it for up to 12 steps, towards 0.12 eV/Å. Atoms tagged 0 stayed where the potentials put them, and those tagged 2 moved as one body. The undoped stacks' and crystalline oxides' values were calculated beforehand in the DFT code, with the same PAW files. A threshold shift is the vacuum step of a blank, which is the same stack with a layer of HfO₂, less this stack's.", "check_against_measurements": "This method missed its check: for six elements, differences between mean shifts were 0.32 V off, where 0.25 was allowed and predicting no change gives 0.44. That supports a large change's direction, and not its size. The other quantities are unchecked. No measured shift was compared for Ge. No measured shift was compared for Lu.", "limits": "There is no silicon channel, gate metal or fixed charge, and the layer was put at the interface by hand. The potentials have no explicit long-range electrostatics. PET-MAD's energies favour large dipoles more than r²SCAN's do, so it probably exaggerates differences between layers. The slab's free faces can set its gap. The melt's height is fixed by an assumed volume for each oxide, which the added thickness mostly repeats.", "note": "This is one small glass. Its step scatters from glass to glass by 0.6 to 1.2 V, depending on the layer, so only the mean of many is a prediction. A state's shares are as the DFT code divides it among the atoms, and another division would give other shares.", "zero_of_the_shifts": "The blank only adds HfO₂ to HfO₂, which should shift nothing, yet its vacuum step lies 0.26 ± 0.05 V from that of the stack with no layer, for an unknown cause. So the zero of these shifts is unsure by about that much, and those from the blank were mostly more negative than the measured ones. This layer's mean shift is negative from the blank and positive from the stack with no layer, so the calculation doesn't show which way it moves a threshold.", "threshold_shift_of_all_cells_V": {"mean": -0.124, "standard_error": 0.075, "cells": 124, "mean_from_the_stack_with_no_layer": 0.142}, "r2SCAN": {"vacuum_step_hafnia_less_silica_eV": -1.149, "slab_gap_eV": 3.931, "highest_filled_state_shares": {"O": 0.94, "Si": 0.0, "Hf": 0.06, "Ge": 0.0, "Lu": 0.0}, "lowest_empty_state_shares": {"O": 0.54, "Si": 0.02, "Hf": 0.35, "Ge": 0.06, "Lu": 0.02}, "threshold_shift_V": 0.198, "largest_force_left_eV_per_angstrom": 0.09, "dopants": {"Ge": {"effective_coordination_number": 3.95, "oxygen_bond_angstrom": 1.751, "share_of_its_oxygens_on_Si": 0.33, "share_of_its_oxygens_on_Hf": 0.53}, "Lu": {"effective_coordination_number": 5.65, "oxygen_bond_angstrom": 2.224, "share_of_its_oxygens_on_Si": 0.41, "share_of_its_oxygens_on_Hf": 0.55}}, "Si_O_Si_bridges": 42, "oxygens_on_one_Si": 12, "O_O_bonds": 0}, "structure_from_the_learned_potentials": {"cell_angstrom": [10.5, 10.5, 29.0], "elements": "O O O O Si O O Si O O O Si O O Si O O Si O O O O O O O O O O Si O Si O Si O O Si O Si O O O O Si O Si O O Si O O Si Si Si O O Si O O O O O Si Si O Si Si O Si Si Si O O O O O O O O O O Hf Hf Hf Hf Hf O Hf O O Hf Hf O O O O O O O O Hf O O O Hf Hf O Hf O O Hf Hf O Hf O O Hf O O O O O O Hf O O Hf Hf Hf O O Hf Hf Hf O Hf O O O O O O O O O Ge O O O O Ge Lu Ge O Lu O O Lu O O Ge O O O Lu O O", "tags": "0100001010110000100011001011011001110111011010101010100011111110001101102121212122212111221212222211221212211112222121111221121121112222111112211111111111111111111111", "positions_angstrom": [[1.927, 1.31, 7.627], [7.708, 7.378, 13.832], [3.949, 4.829, 5.856], [0.362, 1.265, 5.506], [1.901, 1.433, 5.994], [4.692, 8.739, 5.371], [9.459, 3.147, 11.229], [2.369, 4.428, 5.985], [9.494, 0.35, 11.85], [0.579, 6.617, 7.429], [1.557, 4.068, 11.483], [7.275, 5.856, 10.875], [9.398, 4.539, 7.207], [5.057, 4.369, 8.056], [8.849, 8.543, 6.051], [2.846, 0.21, 5.479], [9.697, 8.117, 19.562], [0.757, 1.27, 8.743], [10.086, 7.746, 5.33], [2.122, 8.178, 5.85], [8.249, 2.225, 13.685], [9.632, 7.647, 12.346], [7.41, 8.107, 5.418], [7.438, 3.297, 8.432], [5.215, 2.46, 9.831], [5.612, 6.641, 6.665], [4.622, 7.991, 9.615], [10.3, 7.864, 9.8], [5.364, 5.053, 6.625], [3.697, 5.725, 10.779], [4.985, 10.37, 13.197], [6.166, 9.104, 7.49], [8.04, 3.655, 6.955], [1.054, 9.161, 11.833], [0.021, 4.982, 9.544], [8.744, 7.966, 9.25], [9.86, 1.13, 7.939], [0.592, 0.15, 11.408], [3.676, 7.756, 12.236], [0.893, 2.614, 9.544], [2.357, 2.89, 5.432], [1.361, 1.299, 12.149], [8.897, 6.477, 13.269], [6.804, 4.389, 6.144], [0.306, 3.708, 10.519], [1.598, 4.3, 7.441], [1.339, 6.587, 11.51], [5.981, 8.136, 6.182], [7.101, 1.215, 11.271], [1.528, 5.65, 5.231], [5.578, 1.124, 10.645], [9.491, 1.085, 6.351], [6.035, 3.676, 9.162], [8.904, 10.156, 5.9], [3.611, 9.394, 7.677], [0.962, 7.053, 5.912], [2.836, 2.967, 19.477], [7.998, 9.003, 10.196], [8.033, 6.493, 9.587], [0.814, 0.084, 9.81], [6.509, 4.521, 10.445], [3.211, 8.142, 13.754], [4.55, 7.134, 10.998], [8.875, 8.168, 7.625], [4.966, 9.235, 8.568], [0.256, 5.11, 7.945], [6.089, 6.827, 11.429], [2.407, 5.421, 11.724], [3.306, 9.262, 6.078], [0.372, 7.802, 11.286], [5.332, 10.451, 9.575], [8.444, 2.309, 6.131], [2.607, 6.676, 23.707], [2.686, 0.544, 20.146], [2.603, 1.427, 23.71], [6.566, 2.476, 16.245], [6.105, 9.116, 23.766], [7.737, 8.123, 18.003], [4.352, 1.466, 21.756], [6.004, 7.953, 19.762], [9.606, 5.305, 22.236], [4.355, 2.719, 23.34], [0.856, 7.968, 23.337], [7.793, 6.732, 19.568], [7.854, 7.969, 23.337], [1.329, 3.103, 14.576], [0.843, 6.898, 19.68], [2.508, 1.103, 15.733], [7.854, 1.469, 21.755], [0.855, 2.718, 23.338], [1.067, 1.797, 19.582], [2.606, 9.116, 23.769], [6.187, 2.87, 19.251], [0.857, 4.19, 21.949], [0.851, 1.467, 21.754], [2.605, 3.868, 23.767], [9.604, 6.673, 23.708], [7.852, 6.718, 21.753], [1.167, 2.918, 17.599], [0.748, 6.766, 15.757], [6.103, 6.675, 23.708], [9.605, 3.864, 23.761], [2.405, 8.056, 19.679], [2.607, 0.055, 22.241], [6.09, 9.501, 18.349], [6.105, 1.426, 23.71], [6.105, 5.305, 22.237], [4.024, 3.372, 17.11], [9.461, 5.479, 20.187], [9.533, 9.424, 18.023], [4.128, 7.073, 19.632], [7.855, 9.442, 21.95], [6.105, 0.055, 22.24], [9.606, 9.113, 23.761], [6.106, 3.867, 23.764], [8.002, 3.636, 19.802], [4.353, 6.716, 21.751], [5.948, 9.11, 16.17], [6.367, 5.382, 20.199], [10.049, 8.269, 16.444], [5.306, 0.813, 14.443], [4.355, 4.189, 21.95], [4.355, 7.967, 23.338], [10.001, 1.367, 15.924], [1.76, 7.835, 14.416], [7.855, 2.719, 23.338], [8.071, 1.222, 15.46], [4.473, 1.611, 19.639], [4.355, 9.44, 21.951], [2.45, 5.499, 20.042], [2.581, 4.51, 18.134], [4.672, 1.764, 16.151], [9.607, 0.054, 22.238], [0.859, 9.441, 21.951], [2.605, 5.304, 22.237], [7.854, 4.191, 21.949], [5.904, 0.134, 20.057], [7.936, 0.0, 17.333], [4.756, 0.646, 17.82], [9.667, 2.595, 19.749], [7.906, 4.968, 18.286], [9.605, 1.422, 23.71], [0.854, 6.716, 21.753], [8.289, 5.488, 12.127], [8.57, 1.892, 12.046], [1.003, 6.133, 17.795], [2.307, 5.281, 15.965], [4.56, 0.943, 11.962], [4.371, 8.225, 17.838], [5.027, 7.595, 16.316], [2.77, 1.477, 13.578], [2.723, 4.268, 14.629], [0.327, 0.223, 18.66], [7.937, 9.203, 12.328], [8.12, 10.016, 14.472], [3.468, 9.795, 13.655], [7.813, 8.27, 15.723], [9.9, 5.998, 14.464], [4.269, 5.634, 18.229], [1.061, 2.078, 16.08], [3.988, 3.105, 14.405], [2.822, 5.355, 13.282], [4.215, 7.435, 14.796], [5.975, 4.452, 17.481], [5.92, 9.286, 12.614], [6.222, 6.336, 16.335]]}, "structure_after_r2SCAN": {"cell_angstrom": [10.5, 10.5, 29.0], "elements": "O O O O Si O O Si O O O Si O O Si O O Si O O O O O O O O O O Si O Si O Si O O Si O Si O O O O Si O Si O O Si O O Si Si Si O O Si O O O O O Si Si O Si Si O Si Si Si O O O O O O O O O O Hf Hf Hf Hf Hf O Hf O O Hf Hf O O O O O O O O Hf O O O Hf Hf O Hf O O Hf Hf O Hf O O Hf O O O O O O Hf O O Hf Hf Hf O O Hf Hf Hf O Hf O O O O O O O O O Ge O O O O Ge Lu Ge O Lu O O Lu O O Ge O O O Lu O O", "tags": "0100001010110000100011001011011001110111011010101010100011111110001101102121212122212111221212222211221212211112222121111221121121112222111112211111111111111111111111", "positions_angstrom": [[1.927, 1.31, 7.627], [7.764, 7.621, 13.719], [3.949, 4.829, 5.856], [0.362, 1.265, 5.506], [1.901, 1.433, 5.994], [4.692, 8.739, 5.371], [9.476, 3.278, 11.162], [2.369, 4.428, 5.985], [9.529, 0.486, 11.759], [0.579, 6.617, 7.429], [1.623, 4.162, 11.436], [7.317, 5.916, 10.904], [9.398, 4.539, 7.207], [5.057, 4.369, 8.056], [8.849, 8.543, 6.051], [2.846, 0.21, 5.479], [9.949, 8.726, 19.357], [0.757, 1.27, 8.743], [10.086, 7.746, 5.33], [2.122, 8.178, 5.85], [8.268, 2.48, 13.544], [9.681, 7.694, 12.236], [7.41, 8.107, 5.418], [7.438, 3.297, 8.432], [5.224, 2.515, 9.791], [5.612, 6.641, 6.665], [4.67, 7.992, 9.583], [10.316, 8.055, 9.735], [5.364, 5.053, 6.625], [3.799, 5.781, 10.771], [5.011, 10.572, 13.15], [6.166, 9.104, 7.49], [8.04, 3.655, 6.955], [1.066, 9.255, 11.851], [0.058, 5.035, 9.535], [8.747, 8.039, 9.246], [9.86, 1.13, 7.939], [0.642, 0.249, 11.418], [3.75, 7.925, 12.169], [0.894, 2.633, 9.53], [2.357, 2.89, 5.432], [1.396, 1.402, 12.163], [8.917, 6.627, 13.239], [6.804, 4.389, 6.144], [0.36, 3.762, 10.492], [1.598, 4.3, 7.441], [1.432, 6.724, 11.248], [5.981, 8.136, 6.182], [7.129, 1.284, 11.195], [1.528, 5.65, 5.231], [5.599, 1.177, 10.577], [9.491, 1.085, 6.351], [6.058, 3.73, 9.164], [8.904, 10.156, 5.9], [3.611, 9.394, 7.677], [0.962, 7.053, 5.912], [3.034, 3.547, 19.32], [7.957, 9.084, 10.142], [8.11, 6.55, 9.638], [0.9, 0.122, 9.826], [6.546, 4.592, 10.431], [3.275, 8.355, 13.67], [4.616, 7.201, 10.993], [8.875, 8.168, 7.625], [4.966, 9.235, 8.568], [0.256, 5.11, 7.945], [6.144, 6.91, 11.441], [2.437, 5.551, 11.62], [3.306, 9.262, 6.078], [0.42, 7.922, 11.2], [5.321, 10.481, 9.544], [8.444, 2.309, 6.131], [2.838, 7.304, 23.511], [2.914, 1.118, 19.948], [2.834, 2.054, 23.514], [6.729, 2.895, 16.028], [6.336, 9.744, 23.57], [7.964, 8.656, 17.831], [4.583, 2.094, 21.56], [6.226, 8.538, 19.583], [9.836, 5.932, 22.04], [4.586, 3.347, 23.144], [1.087, 8.596, 23.142], [8.015, 7.3, 19.381], [8.085, 8.596, 23.141], [1.389, 3.4, 14.464], [1.097, 7.526, 19.507], [2.638, 1.465, 15.675], [8.085, 2.096, 21.559], [1.086, 3.346, 23.142], [1.293, 2.342, 19.394], [2.836, 9.744, 23.573], [6.404, 3.456, 19.067], [1.087, 4.818, 21.754], [1.082, 2.095, 21.558], [2.836, 4.495, 23.571], [9.834, 7.3, 23.512], [8.083, 7.346, 21.557], [1.349, 3.391, 17.435], [0.813, 7.101, 15.669], [6.334, 7.303, 23.512], [9.836, 4.492, 23.565], [2.667, 8.648, 19.506], [2.838, 0.682, 22.045], [6.302, 10.067, 18.178], [6.336, 2.054, 23.514], [6.336, 5.933, 22.041], [4.224, 3.856, 16.958], [9.674, 6.074, 19.996], [9.736, 9.982, 17.797], [4.364, 7.616, 19.436], [8.085, 10.069, 21.754], [6.336, 0.683, 22.044], [9.836, 9.74, 23.565], [6.336, 4.494, 23.568], [8.247, 4.204, 19.63], [4.584, 7.344, 21.555], [6.165, 9.554, 15.976], [6.568, 5.985, 19.989], [10.221, 8.7, 16.282], [5.254, 1.134, 14.313], [4.586, 4.817, 21.754], [4.585, 8.595, 23.142], [10.141, 1.658, 15.823], [1.802, 8.061, 14.268], [8.086, 3.347, 23.142], [8.208, 1.54, 15.339], [4.69, 2.183, 19.441], [4.586, 10.067, 21.755], [2.7, 6.104, 19.858], [2.786, 5.044, 17.966], [4.836, 2.245, 15.977], [9.837, 0.682, 22.042], [1.09, 10.069, 21.755], [2.836, 5.932, 22.042], [8.085, 4.819, 21.753], [6.129, 0.734, 19.873], [8.062, 0.55, 17.268], [4.948, 1.158, 17.658], [9.902, 3.172, 19.584], [8.131, 5.497, 18.086], [9.836, 2.05, 23.514], [1.085, 7.343, 21.557], [8.286, 5.555, 12.19], [8.584, 2.014, 11.943], [1.213, 6.642, 17.67], [2.37, 5.61, 15.845], [4.572, 1.064, 11.869], [4.564, 8.769, 17.675], [5.2, 8.077, 16.187], [2.87, 1.745, 13.508], [2.756, 4.572, 14.526], [0.524, 0.781, 18.456], [7.986, 9.361, 12.264], [8.276, 10.313, 14.375], [3.502, 9.999, 13.59], [8.0, 8.534, 15.602], [9.889, 6.257, 14.496], [4.468, 6.173, 17.989], [1.184, 2.419, 15.999], [4.06, 3.464, 14.262], [2.76, 5.654, 13.191], [4.263, 7.717, 14.777], [6.188, 4.935, 17.308], [5.985, 9.484, 12.65], [6.45, 6.855, 16.216]]}, "run_times": ["melt and quench of 2 cells with the learned potential PET-MAD, 64 runs (166 atoms): 2,081 to 5,269 s each on 4 vCPUs (AMD EPYC, Intel Xeon).", "r²SCAN relaxation, 128 runs (166 atoms): 111 to 739 s each on 16 vCPUs (AMD EPYC, Intel Xeon).", "HSE06 single point, 4 runs (166 atoms): 415 to 2,049 s each on 16 vCPUs (AMD EPYC, Intel Xeon)."]}